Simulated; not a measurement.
{"formula": "Lu2Ni21B6", "space_group": "Fm-3m", "property": "magnetic ground state among collinear orders", "method": {"name": "r²SCAN", "program": "dft", "known_error": "On metals of V to Ni other than oxides and halides in our tests, it told rightly whether a magnet has a net moment or is an antiferromagnet in 82 of 96, made strong magnets' net moments 14% too large on average, and gave moments to 13 of 22 that have no magnetic order. Its competing phases and elements may have used any of our builds. Put on one zero, their energies agreed within 0.13 meV per atom in nine of ten, but about one magnetic run in fifty ended in another state."}, "notes": ["The moments are spins alone, and a site's is that within a sphere whose radius is about 0.4 of its atom's shortest bond.", "A label such as Ni1 counts that element's sites, in the structure's order.", "Moments that are too large can reverse the polarisation's sign, as they do in iron.", "In our tests r²SCAN made most magnetic metals' net moments too large, a few by over half. A weak moment can be several times too large, and even a large one may not be real."], "caution": "Some of these results are doubtful; see the notes after them.", "structure": {"cell": {"a": 10.539}, "sites": [["Lu", "8c", 0.25, 0.25, 0.25], ["Ni", "4a", 0, 0, 0], ["Ni", "32f", 0.3873, 0.3873, 0.3873], ["Ni", "48h", 0, 0.1686, 0.1686], ["B", "24e", 0.2706, 0, 0]], "relaxed_in": "r²SCAN", "starting_structure": "a calculated one from the Materials Project"}, "values": {"magnetic_order": "ferromagnetic", "kind_of_order_is_decided_in_this_method": true, "net_moment_μB_per_formula_unit": 1.06, "magnetisation_T": 0.042, "site_moments_μB": {"Ni1": 0.43, "Ni3": 0.07}, "spin_polarisation_at_fermi_level_percent": -13, "list_of_orders": [{"order": "parallel spins", "energy_meV_per_magnetic_atom": 0}, {"order": "spins opposed in 7/12 of the Ni1–Ni1 pairs at 7.45 Å (0.3 μB on Ni)", "energy_meV_per_magnetic_atom": 6.2}, {"order": "spins opposed in half of the Ni1–Ni1 pairs at 7.45 Å", "energy_meV_per_magnetic_atom": 6.9}, {"order": "spins opposed in 2/3 of the Ni1–Ni1 pairs at 7.45 Å (0.2 μB on Ni)", "energy_meV_per_magnetic_atom": 10.2}]}, "ground_state": {"method": "r²SCAN", "program": "dft", "energy_above_hull_meV_per_atom": 0}, "notes_on_the_results": {"notes": ["By their coarse meshes of k-points, the list's energies can be several meV off.", "The polarisation is averaged over about 0.1 eV, and is negative since it favours the minority spin.", "DFT often gives a metal weak moments that the real one lacks, so this one's may not be real.", "This is the lowest state found from five collinear starts. The list's distances and energies, per magnetic atom, are from rougher runs with fewer k-points, on the structure relaxed from parallel spins. With the full k-points, and relaxed only where that promised a gain, the best other state (spins opposed in half of the pairs at 7.45 Å) lies 5.6 meV per magnetic atom higher. The list leaves out the state without moments, which lies at +16.2. The atoms that count as magnetic here are 5% of the Ni."]}}